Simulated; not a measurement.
{"formula": "TiRh4Zn2Al", "space_group": "P4/mmm", "property": "surface energy and work function", "of": {"face": "(0 0 1)", "terminations": ["ZnAl, with 2 Rh at 1.48 Å beneath it as cut", "2 Rh, with TiZn at 1.53 Å beneath it as cut"]}, "method": {"name": "r²SCAN on a slab", "program": "dft", "known_error": "In our r²SCAN tests, work functions were 0.2 eV too low on average and up to 0.7 (37 faces of 16 crystals), and five elements' mean surface energies within 21% of measurement; compounds' are untested."}, "notes": ["The surface stress is rough: in our test on one face of a metal, it went from 0.8 to 1.9 N/m with the mesh and the thickness.", "The slab's two sides differ, so its energy and stress are their means, and any pair of numbers is in the order of the terminations.", "The slab is bare and stoichiometric. A learned potential (PET-OMat) chose its cut and starting positions, from which r²SCAN relaxed it, with its middle held. A reconstruction may have been missed, and no other thickness was tried."], "values": {"mean_surface_energy_J_per_m2": 2.45, "work_function_eV": [3.08, 4.17], "mean_tensile_surface_stress_averaged_over_directions_N_per_m": 0.9, "outer_atoms_move_out_from_slab_middle_A": [{"Zn": -0.02, "Al": -0.19}, {"Rh": -0.15}]}, "structure": {"cell": {"a": 4.233, "c": 6.029}, "sites": [["Ti", "1a", 0, 0, 0], ["Rh", "4i", 0, 0.5, 0.2541], ["Zn", "1b", 0, 0, 0.5], ["Zn", "1c", 0.5, 0.5, 0], ["Al", "1d", 0.5, 0.5, 0.5]], "relaxed_in": "r²SCAN", "starting_structure": "a calculated one from the Open Quantum Materials Database", "slab": {"atoms": 24, "thickness_A": 18.1, "surface_cell": {"a": 4.23, "b": 4.23, "gamma": 90.0}}}, "ground_state": {"method": "r²SCAN", "program": "dft", "energy_above_hull_meV_per_atom": 0, "magnetic_order": "none"}, "notes_on_the_results": {"notes": ["The cut breaks 22.3 Rh–Al (2.58 Å), 22.3 Rh–Zn (2.58 Å), 11.2 Rh–Rh (2.97 Å), 5.6 Ti–Zn (3.01 Å) and 5.6 Zn–Al (3.01 Å) bonds per nm², for the two new faces together.", "Another cut of this face gives 2.55 J/m²."]}, "run_times": {"this_property": ["The learned potential PET-OMat, first guess at the structure, which DFT may not use (8 atoms): 7 s on 4 vCPUs (Intel Xeon).", "The learned potential PET-OMat, screening and relaxations of candidate slabs, 3 runs (at most 112 atoms): from 30 s (1 face) to 2.6 min (13 faces) on 16 vCPUs, summing to 3.6 min.", "r²SCAN relaxation in a fixed cell, 7 runs (cell with vacuum): from 29 s (24 atoms, 81 k-points, 5 steps) to 80 s (48 atoms, 25 k-points, 5 steps) on 16 vCPUs, summing to 6.4 min.", "r²SCAN single point, 9 runs: from 9 s (16 atoms, 1,100 k-points) to 95 s (48 atoms, 100 k-points, cell with vacuum) on 16 vCPUs, summing to 7.7 min.", "r²SCAN single point, 3 runs (8 atoms): from 17 s (1,859 k-points) to 67 s (1,872 k-points) on 4 vCPUs (Intel Xeon), summing to 2.1 min.", "Together these used 4.9 vCPU-hours.", "These runs were for 7 cuts of its faces together."]}}